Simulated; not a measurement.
{"formula": "LaMnFeSi2", "space_group": "I-4m2", "property": "magnetic moments under pressure", "method": {"name": "r²SCAN, from cells of slightly less and more volume with the shape and atoms relaxed, at 0 K", "program": "dft", "known_error": "In our tests of r²SCAN on three strongly magnetic metals, the net moment's fall with pressure was within 12% of the measured one in two of them, but three times too small in YFe₂, and in 29 crystals whose d ln m/d ln V was 1 or more, another meta-GGA found no magnetic order in half, and typically differed by a factor of two in the rest."}, "notes": ["The remaining notes are on the crystal's structure and ground state.", "r²SCAN puts the magnetic metals Cr, Fe and Co too low in energy beside many of their compounds, so one that has been made can seem unstable, most of all where that element is among its competing phases.", "r²SCAN can give a metal moments that are too large, or that the real one lacks, and can choose the wrong order."], "caution": "The crystal's structure or ground state is in some doubt; see the notes after the results.", "values": {"log_moment_slope_with_log_volume": 0.99, "hydrostatic_bulk_modulus_GPa": 91.7}, "structure": {"cell": {"a": 4.101, "c": 10.52}, "sites": [["La", "2a", 0, 0, 0], ["Mn", "2c", 0, 0.5, 0.25], ["Fe", "2d", 0, 0.5, 0.75], ["Si", "4e", 0, 0, 0.3786]], "relaxed_in": "r²SCAN", "starting_structure": "a calculated one from the Materials Project"}, "ground_state": {"method": "r²SCAN", "program": "dft", "energy_above_hull_meV_per_atom": 24, "magnetic_order": "antiferromagnetic"}, "notes_on_the_results": {"notes": ["With 2% less and more volume (steps of 0.02 in ln V), and the shape and atoms relaxed, in the same magnetic order, the pressure changes by +1.91 and −1.76 GPa, which is a bulk modulus of 91.7 GPa. Each 1% of volume changes a by 0.35% and c by 0.30%.", "The integral of the spin density's size, which is 1.37 μB per atom, changes by −2.05% when squeezed and by +1.90% when stretched, so d ln m/d ln V is 0.99.", "The remaining notes are on the crystal's structure and ground state.", "In its magnetic order, a distortion strains the crystal by up to 0.9% and shifts atoms by up to 0.05 Å, which is averaged out in the structure that is given."]}, "run_times": {"this_property": ["r²SCAN relaxation in a fixed cell, 7 runs (10 atoms, 540 k-points, spin-polarised): from 33 s (1 step) to 65 s (4 steps) on 16 vCPUs (AMD EPYC), summing to 5.7 min."]}}